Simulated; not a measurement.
{"formula": "Hf3Co8Ni", "space_group": "R3m", "property": "magnetocrystalline anisotropy and orbital moments", "method": {"name": "r²SCAN with spin–orbit coupling, in the projected form, by second variation, summed by tetrahedra, without the spins' canting", "program": "dft", "known_error": "On 20 ferromagnetic metals in our tests, given their measured structures and orders, it had the measured easy direction for 16 and the anisotropy constant within a factor of two for 10, but another order can reverse its sign. r²SCAN has no unique form for spins that can tilt. On 60 random magnets with small cells, in the DFT code but with smearing, older PAW data and coarser k-meshes, the spin–orbit part in its multicollinear form, which we trust less, differed from the projected form's by a median of 21%, and had the other sign for 6."}, "notes": ["The anisotropy field is 2K/M, the magnetic hardness is √(K/μ₀M²), and the bound on the energy product is for a coercivity as large as that field.", "With so heavy an element, second variation can be a third off a self-consistent result.", "The anisotropy is for 0 K, and includes the dipolar energy. We haven't tested the orbital moments against measurements.", "An element's sites are numbered as they come in the structure.", "The remaining notes are on the crystal's structure and ground state.", "r²SCAN puts the magnetic metals Cr, Fe and Co too low in energy beside many of their compounds, so one that has been made can seem unstable, most of all where that element is among its competing phases.", "r²SCAN can give a metal moments that are too large, or that the real one lacks, and can choose the wrong order."], "structure": {"cell": {"a": 4.813, "c": 23.417}, "sites": [["Hf", "3a", 0, 0, 0], ["Hf", "3a", 0, 0, 0.1301], ["Hf", "3a", 0, 0, 0.5165], ["Co", "3a", 0, 0, 0.3196], ["Co", "3a", 0, 0, 0.8185], ["Co", "9b", 0.1672, 0.8328, 0.4012], ["Co", "9b", 0.1694, 0.8306, 0.903], ["Ni", "3a", 0, 0, 0.6352]], "relaxed_in": "r²SCAN", "starting_structure": "a calculated one from the Alexandria database"}, "values": {"anisotropy_constant_MJ_per_m3": 1.2, "anisotropy_energy_meV_per_magnetic_atom": 0.15, "easy_axis": "c", "direction_is_clear_of_the_k_point_error": true, "anisotropy_field_T": 3.8, "magnetic_hardness_parameter": 1.56, "bound_on_the_energy_product_kJ_per_m3": 124, "spin_magnetisation_T": 0.79, "orbital_moments_μB": {"spins along c": {"Hf1": -0.019, "Hf2": -0.022, "Hf3": -0.049, "Co1": 0.104, "Co2": 0.144, "Co3": 0.074, "Co4": 0.084, "Ni": 0.029}, "spins along a": {"Hf1": -0.024, "Hf2": -0.029, "Hf3": -0.038, "Co1": 0.069, "Co2": 0.091, "Co3": 0.088, "Co4": 0.088, "Ni": 0.037}}}, "ground_state": {"method": "r²SCAN", "program": "dft", "energy_above_hull_meV_per_atom": 57, "magnetic_order": "ferromagnetic"}, "notes_on_the_results": {"notes": ["Spin–orbit coupling is added to the collinear state by second variation. In r²SCAN the spin moments within atomic spheres are Hf1 −0.25, Hf2 −0.29, Hf3 −0.30, Co1 1.76, Co2 1.59, Co3 1.55, Co4 1.52, Ni 0.51 μB. The magnetic atoms are taken to be those of Co1, Co2, Co3 and Co4.", "The easy axis is c. Spins at right angles to it, along a, cost 0.147 meV per magnetic atom more, so K = 1.20 MJ/m³, to within about 0.04 from the k-points and how they are summed.", "In meV per magnetic atom, the energy along a less that along c is made of +0.144 from spin–orbit coupling in second variation with smearing, +0.001 from removing the smearing and +0.001 from the dipolar fields between the atoms (without a sample's shape). Half the change in each element's spin–orbit energy is Hf +0.114, Co +0.065, Ni −0.035. That splits what two elements cause together equally between them, and would add up to the first part if second order were exact.", "Orbital moments are means over a site's atoms, projected on orthogonalised (Löwdin) atomic orbitals, in second variation, and positive where parallel to the atom's spin.", "The dipolar part is summed over the spin density of the run without spin–orbit coupling. It leaves out each atom's field on itself, taking an atom to be all the points that lie nearest to it.", "In its projected form, r²SCAN sees the spin density only along the direction that is being tested, so a tilt of the spins away from that direction has no exchange field. Symmetry lets the spins cant when they lie along some of these directions. The projected form leaves out the energy of that canting, which can exceed the whole anisotropy, and reverse its sign.", "The finest k-mesh has 6,912 points. The directions' energies are summed on it by tetrahedra, which have no smearing but converge more slowly with the k-mesh. The density, the spin and orbital moments and the elements' shares have a Gaussian smearing of 0.1 eV. The PAW data and the cutoff, of 561 eV, are the defaults of the DFT code."]}, "run_times": {"this_property": ["r²SCAN single point (12 atoms, 256 k-points, spin-polarised): 35 s on 8 vCPUs (Intel Xeon).", "NumPy and SciPy, dipolar sum over the spin density: 5 s on 8 vCPUs (Intel Xeon).", "r²SCAN single point with force-theorem magnetic anisotropy, continued from the converged state, 2 runs (12 atoms, 256 k-points, spin-polarised): 4.6 min (2,048-point k-mesh for the non-self-consistent bands) and 12 min (6,912-point k-mesh for the non-self-consistent bands) on 8 vCPUs (Intel Xeon).", "Together these used 2.3 vCPU-hours."]}}